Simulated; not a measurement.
{"formula": "C3H4N2O2", "space_group": "C2/c", "property": "refractive index and optical absorption", "method": {"name": "r²SCAN+rVV10 by independent particles, moved to HSE06's gap, without excitons, local fields, phonons or spin–orbit coupling", "program": "dft", "known_error": "In our tests on three crystals of molecules or rare-gas atoms the refractive index was 6 to 9% too high, partly because their relaxed cells are denser than the measured ones."}, "notes": ["Local fields, which are strong in a molecule or a molecular ion, would lower the index most along its bonds, and can halve the birefringence, though they hardly changed a carbonate's.", "The onsets rest on HSE06's gap, which is too narrow in such crystals, and leave out excitons, which lower a real edge and so take back much of that error, or reverse it. In our two tests, that gap lay 0.3 and 0.4 eV above the measured edge of absorption.", "Coordinates of k are in the reciprocal axes of the conventional cell.", "The remaining notes are on the crystal's structure and ground state.", "In a crystal of molecules, the gap in r²SCAN+rVV10 was typically 35 to 45% narrower than by G₀W₀ in our tests."], "values": {"refractive_index_at_long_wavelengths": 1.68, "electronic_permittivity": 2.82, "refractive_index_at_589_nm": 1.7, "refractive_index_at_589_nm_by_polarisation": {"at 34° from c": 1.49, "at 46° from a": 1.77, "along b": 1.82}, "birefringence_at_long_wavelengths": 0.313, "birefringence_at_589_nm": 0.333, "abbe_number": 46, "onset_of_direct_absorption_at_1_per_μm_eV": 5.78, "onset_above_band_gap_eV": 0.22, "onset_of_direct_absorption_at_10_per_μm_eV": 6.06, "direct_absorption_at_589_nm_per_μm": 0, "efficiency_of_an_ideal_solar_cell_0.5_μm_thick_by_direct_absorption_percent": 0.0}, "structure": {"cell": {"a": 8.901, "b": 12.03, "c": 7.079, "beta": 101.85}, "sites": [["C", "8f", 0.1345, 0.1218, 0.1356], ["C", "8f", 0.2003, 0.4976, 0.675], ["C", "8f", 0.238, 0.3106, 0.7435], ["H", "8f", 0.0414, 0.3841, 0.5393], ["H", "8f", 0.0989, 0.0527, 0.6237], ["H", "8f", 0.1741, 0.2658, 0.836], ["H", "8f", 0.2133, 0.2507, 0.3407], ["O", "8f", 0.025, 0.1562, 0.0151], ["O", "8f", 0.1467, 0.4126, 0.1124], ["N", "8f", 0.1468, 0.3949, 0.6274], ["N", "8f", 0.1627, 0.0138, 0.1875]], "relaxed_in": "r²SCAN+rVV10", "starting_structure": "a measured one from the Crystallography Open Database"}, "ground_state": {"method": "r²SCAN+rVV10", "program": "dft", "energy_above_hull_meV_per_atom": 94, "magnetic_order": "none"}, "notes_on_the_results": {"notes": ["Every transition is moved up by 1.12 eV, which makes the least direct gap 5.56 eV, as in HSE06. That is also its band gap.", "The transition across r²SCAN+rVV10's least direct gap, at the zone-boundary point k = (0, 1, 0), is forbidden or nearly so: its Kane energy 2|p|²/m is under 0.01 eV. The first transition at that point whose mean Kane energy is 1 eV or more lies 1.54 eV higher.", "Some polarisation reaches 1 per μm at 5.75 eV, and at 5.88 eV all of them do, a spread of 0.13 eV. The first polarisation lies nearly perpendicular to the bc plane and the last at 22° from c, 74° apart.", "Up to 13 eV, the mean ε₂, smoothed by 0.1 eV, has peaks of 1.6 at 6.2 eV, 4.9 at 7.3 eV and 1.2 at 9.3 eV.", "The remaining notes are on the crystal's structure and ground state.", "Its volume ends 7% smaller than in the measured structure from which it began. The calculation leaves out thermal and zero-point expansion."]}, "run_times": {"this_property": ["HSE06 single point with band energies (44 atoms, 18 k-points, bands at 4 k-points): 19 s on 16 vCPUs (Intel Xeon 6975P-C).", "r²SCAN+rVV10 single point with independent-particle optics (44 atoms, 48 k-points, 173 bands, k·p interpolation between the k-points): 34 s on 16 vCPUs (AMD EPYC).", "r²SCAN+rVV10 single point with independent-particle optics (44 atoms, 48 k-points, 1 k-point for the optics, 64 empty bands): 18 s on 16 vCPUs (Intel Xeon).", "Together these used 19 vCPU-minutes."]}}